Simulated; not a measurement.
{"subject": "Segregation of O to the coincidence interface of Rh(111) with Ti-terminated TiN(111)", "series": ["Guests at the coincidence interface of Rh(111) with Ti-terminated TiN(111), in which the guest changes", "O at the interfaces of Rh (fcc), in which the other material or the faces that meet changes"], "method": "Plane-wave PAW r²SCAN, at a cutoff of 540 eV, with no spin–orbit coupling, zero-point energy or entropy. The periodic cell has 187 sites and one guest for every 1.00 nm² of the interface, 10.7 Å from its images. Its size is fixed, and its second interface, whose atoms are held, is 13.2 Å away across the Rh. The learned potential PET-MAD proposed forms at the interface from 72 starts. r²SCAN relaxed 7 of those forms, mostly the likeliest to be lowest. The perfect crystal, in a cell of 108 sites, was searched likewise. The starts had the guest both on sites and in holes, and an atom that it replaces goes to the perfect crystal. A guest beside a vacancy wasn't tried, and a large one may lie lower there. Nor was it tried on the sites of the TiN or inside that, where it may lie lower. Relaxations ran to 0.015 eV/Å, looser than the program's default, on 4 k-points with a Gaussian smearing of 0.25 eV. Each energy is a single point on 25 k-points, at a smearing of 0.15 eV, with a search for lower electronic states, extrapolated to no smearing. In those the program solves a few k-points and interpolates to the rest, which isn't its default, and the search's trials take a coarser mesh. The other cells' meshes are about as dense. The other methods are such single points on r²SCAN's lowest structures, scaled to their own volume of Rh: PBEsol (510 eV, lengths × 0.9943) and RPBE (510 eV, lengths × 1.0142). Neighbours are an element's atoms up to 1.25 times as far as its nearest. A segregation energy is a form's energy less that of the guest's lowest form in the perfect crystal, so a negative one means that the interface binds it. Whether the guest would dissolve or precipitate isn't tested.", "known_errors": "In our tests on 6 cases at interfaces, twice the area moved the lowest segregation energy by 0.04 eV on average (8% of the mean size, and at most 0.11 eV), and the change in the work of separation by 0.07 eV on average (8% of the mean size, and at most 0.18 eV). Harder searches on other potentials found a form over 0.05 eV lower, in the bulk or at the interface, in none of 20 random cases, and on the faces in 4 of 20. None of those tests had a compound wire or SiO2. ", "lab_check": "Too few measurements could be compared to pass or fail our segregation energies at interfaces. Against the only one, a loosely measured enthalpy at Al's interface with Al₂O₃, r²SCAN bound the guest too weakly, by 57% of the measured size.", "clean_interface": {"method": "r²SCAN", "surface_cells_of_wire_and_partner": [16, 13], "angle_between_their_shortest_lattice_vectors_deg": 13.9, "wire_strain_percent": 0, "partner_principal_strains_percent": [-0.4, -0.4], "wire_thickness_A": 13.2, "partner_thickness_A": 9.4, "wire_atoms_in_a_full_layer": 16, "wire_atoms_added_at_the_interface": 0, "wires_outer_layers": [{"atoms": 16, "spacing_from_the_partners_first_layer_A": 2.15}], "pairs_across_the_interface": {"Rh-N": {"shortest_A": 3.32}, "Rh-Ti": {"shortest_A": 2.34, "within_3.62_A": {"pairs_per_nm2": 54.0, "mean_A": 2.91}}}, "work_of_separation_J_m2": 5.56, "work_of_parting_one_layer_within_the_wire_J_m2": 3.4, "found_by": "learned potentials' searches over translations and the number of the wire's atoms, with the lowest forms relaxed in r²SCAN. The orientation and termination were chosen, and the interface was kept sharp."}, "in_the_perfect_crystal": [{"form": "interstitial", "r²SCAN": {"nearest_site_of_the_clean_cell_A": 1.64, "guest_to_neighbours_A": {"Rh": [1.91, 1.91, 1.91, 1.91]}, "guest_Voronoi_volume_A3": 10.2, "largest_move_of_the_host_A": 0.26, "guest_Bader_charge_e": -0.87}}, {"form": "in place of Rh", "r²SCAN": {"site_without_the_guest": {"neighbours": "12 Rh at a mean 2.69 Å", "Voronoi_volume_A3": 13.7}, "guest_off_that_site_A": 1.05, "guest_to_neighbours_A": {"Rh": [1.97, 1.97, 1.97]}, "guest_Voronoi_volume_A3": 12.9, "largest_move_of_the_host_A": 0.07, "guest_Bader_charge_e": -0.8, "above_the_lowest_eV": 0.29}}], "at_the_interface": [{"form": "interstitial, 0.3 Å from the plane, towards the TiN", "such_places_per_nm2": 1.0, "r²SCAN": {"nearest_site_of_the_clean_cell_A": 1.95, "guest_to_neighbours_A": {"Ti": [1.97, 1.97, 1.97], "Rh": [2.24, 2.24, 2.25], "N": [2.63, 2.63, 2.63]}, "guest_Voronoi_volume_A3": 9.5, "largest_move_of_the_host_A": 0.16, "guest_Bader_charge_e": -1.19, "segregation_energy_eV": -2.79}}, {"form": "interstitial, 0.3 Å from the plane, towards the TiN", "such_places_per_nm2": 3.0, "r²SCAN": {"nearest_site_of_the_clean_cell_A": 1.82, "guest_to_neighbours_A": {"Ti": [1.94, 1.94, 1.95], "Rh": [2.04, 2.21], "N": [2.58, 2.61, 2.64]}, "guest_Voronoi_volume_A3": 9.1, "largest_move_of_the_host_A": 0.24, "guest_Bader_charge_e": -1.19, "segregation_energy_eV": -2.74}}, {"form": "interstitial, 0.4 Å from the plane, towards the TiN", "such_places_per_nm2": 3.0, "r²SCAN": {"nearest_site_of_the_clean_cell_A": 1.63, "guest_to_neighbours_A": {"Ti": [1.88, 1.92, 1.93], "Rh": [1.97], "N": [2.51, 2.58, 2.6]}, "guest_Voronoi_volume_A3": 9.3, "largest_move_of_the_host_A": 0.34, "guest_Bader_charge_e": -1.18, "segregation_energy_eV": -2.63}}, {"form": "interstitial, 0.5 Å from the plane, towards the TiN", "such_places_per_nm2": 3.0, "r²SCAN": {"nearest_site_of_the_clean_cell_A": 1.53, "guest_to_neighbours_A": {"Ti": [1.88, 1.88, 1.92], "Rh": [1.92], "N": [2.52, 2.52, 2.57]}, "guest_Voronoi_volume_A3": 9.3, "largest_move_of_the_host_A": 0.4, "guest_Bader_charge_e": -1.18, "segregation_energy_eV": -2.58}}, {"form": "interstitial, 0.2 Å from the plane, towards the TiN", "such_places_per_nm2": 3.0, "r²SCAN": {"nearest_site_of_the_clean_cell_A": 1.79, "guest_to_neighbours_A": {"Ti": [1.93, 1.95, 2.0], "Rh": [2.05, 2.19, 2.39], "N": [2.65, 2.65, 2.69]}, "guest_Voronoi_volume_A3": 8.8, "largest_move_of_the_host_A": 0.26, "guest_Bader_charge_e": -1.21, "segregation_energy_eV": -2.51}}, {"form": "interstitial, on the plane", "such_places_per_nm2": 3.0, "r²SCAN": {"nearest_site_of_the_clean_cell_A": 1.78, "guest_to_neighbours_A": {"Ti": [1.96, 1.99, 2.0], "Rh": [2.09, 2.14, 2.35], "N": [2.31]}, "guest_Voronoi_volume_A3": 9.2, "largest_move_of_the_host_A": 0.32, "guest_Bader_charge_e": -1.19, "segregation_energy_eV": -2.42}}], "lowest_form": {"segregation_energy_eV": {"r²SCAN": -2.79, "PBEsol": -2.91, "RPBE": -2.61}, "agreement": "The methods agree on the sign. In r²SCAN, PBEsol and RPBE the interface binds the guest. They span 0.30 eV, or 10% of the largest."}, "cohesion": {"method": "The cell is parted between its two materials by 13 Å of vacuum, with a dipole correction, and relaxed. The change in the work of separation is the guest's energy on the faces less that in its lowest form at the interface (Rice and Wang's measure), so a positive one strengthens it and a negative one embrittles it. This is ideal brittle parting, with no plasticity, and it matters only as far as the guest gathers there. r²SCAN relaxed 4 of the potential's forms on the faces. The two materials stay joined at the cell's second interface.", "lab_check": "This sort missed its lab check, of the sign of a guest's effect on adhesion. With the guest in the lowest form that counted on either face, r²SCAN (in some cases r²SCAN+rVV10) had the right sign in 12 of 13 cases where it lowers a measured adhesion, and in 6 of 11 where it raises one (3 of 11 before we found values on oxides' faces unsound, and stopped counting them). With the guest kept on the wire's face those were 9 of 13 and 9 of 11. Most of the measurements are loose, and a bare face can be far more reactive than a real one.", "doubts": ["Some of these results are doubtful; see the notes after them."], "with_the_guest_on_the_face_of_the_wire": {"form": "added, 1.3 Å beyond the outermost plane of the face of Rh", "r²SCAN": {"guest_to_neighbours_A": {"Rh": [1.98, 1.98, 1.98]}, "largest_move_of_the_host_A": 0.1, "guest_Bader_charge_e": -0.79, "change_in_work_function_eV": 0.14, "segregation_energy_eV": -3.22}, "change_in_work_of_separation_eV_per_guest": {"r²SCAN": -0.44, "PBEsol": -0.65, "RPBE": -0.64}, "at_this_coverage": {"r²SCAN": {"J_m2": -0.07, "percent_of_the_clean_work": -1.3}}, "agreement": "The methods agree on the sign. In r²SCAN, PBEsol and RPBE it lowers the work of this parting, which isn't the easiest. They span 0.21 eV, or 32% of the largest."}, "with_the_guest_on_the_face_of_the_other_material": {"form": "added, 1.1 Å beyond the outermost plane of the face of TiN", "r²SCAN": {"guest_to_neighbours_A": {"Ti": [1.97, 1.97, 1.97]}, "largest_move_of_the_host_A": 0.1, "guest_Bader_charge_e": -1.28, "change_in_work_function_eV": -0.02, "segregation_energy_eV": -6.62}, "change_in_work_of_separation_eV_per_guest": {"r²SCAN": -3.84, "PBEsol": -3.85, "RPBE": -3.86}, "at_this_coverage": {"r²SCAN": {"J_m2": -0.61, "percent_of_the_clean_work": -11.1}}, "agreement": "The methods agree on the sign. In r²SCAN, PBEsol and RPBE it lowers the work of separation of the interface. They span 0.02 eV, or 1% of the largest."}, "notes_on_the_results": {"doubts": ["In r²SCAN, PBEsol and RPBE, on the faces, the cell without the guest is magnetic, and the guest can change its moments.", "The clean Rh parts more easily within itself, so this isn't where the joint would break, and its own atoms may also gain by staying on the other face."]}}, "structure": {"about": "The lowest form at the interface, relaxed in r²SCAN, in Å, from the guest outwards. The interface is normal to z.", "cell": [[10.749, 0.0, 0.0], [-5.375, 9.309, 0.0], [5.375, -3.103, 22.64]], "atoms": "O 0.00 0.00 0.00; Ti -0.49 1.73 0.79; Ti -1.26 -1.29 0.79; Ti 1.75 -0.44 0.79; Rh -1.38 -0.73 -1.60; Rh 1.34 -0.82 -1.61; Rh 0.05 1.58 -1.61; N -1.67 0.46 1.98; N 0.44 -1.67 1.98; N 1.23 1.22 1.98; Ti 0.00 0.00 3.18; Rh -0.09 -3.09 -1.33; Rh -2.63 1.63 -1.33; Rh 2.73 1.47 -1.34; Ti 0.86 -3.35 0.81; Ti -3.34 0.93 0.82; Ti 2.47 2.43 0.81; Rh 0.00 0.01 -3.74; N 3.33 -0.95 2.01; N -2.49 -2.41 2.01; N -0.84 3.36 2.01; Rh -2.71 -3.02 -1.32; Rh 3.98 -0.83 -1.32; Rh -1.26 3.87 -1.32; Rh -4.04 -0.70 -1.31; Rh 2.64 -3.14 -1.31; Rh 1.41 3.86 -1.31; Ti -0.83 -2.87 3.19; Ti -2.08 2.15 3.19; Ti 2.91 0.72 3.19; Ti 2.09 -2.15 3.20; Ti -2.91 -0.73 3.20; Ti 0.82 2.88 3.20; Rh -1.38 -2.32 -3.66; Rh 2.71 -0.03 -3.66; Rh -1.32 2.37 -3.66; Rh 1.34 -2.37 -3.66; Rh -2.72 0.03 -3.65; Rh 1.39 2.35 -3.66; Ti 3.76 -2.61 0.82; Ti -2.06 -4.09 0.80; Ti -2.52 3.83 0.80; Ti 4.58 0.26 0.80; N -1.24 -1.19 4.43; N 1.66 -0.47 4.43; N -0.41 1.67 4.43; N -0.39 -4.53 1.98; N -3.73 2.61 1.98; N 4.12 1.93 1.98; N 2.51 -3.82 2.01; N -4.56 -0.26 2.01; N 2.05 4.08 2.01; N 0.84 -3.34 4.43; N -3.31 0.95 4.43; N 2.48 2.40 4.43; Rh -5.34 1.58 -1.29; Rh -4.06 3.90 -1.29; Rh -4.02 2.35 -3.60; Rh -4.05 -2.31 -3.60; Rh 4.04 -2.35 -3.60; Rh 0.02 4.68 -3.60; Ti 0.42 -1.67 5.68; Ti -1.66 0.47 5.68; Ti 1.24 1.20 5.68; Rh -0.01 -1.56 -5.84; Rh -1.35 0.80 -5.84; Rh 1.36 0.78 -5.84; Ti 4.95 -1.43 3.20; Ti 1.25 -5.02 3.20; Ti -4.97 1.43 3.20; Ti 3.72 3.59 3.20; Ti -5.38 3.10 0.82; Rh 5.38 -3.10 -1.29; N -2.06 -4.05 4.45; N 4.54 0.24 4.45; N -2.48 3.81 4.45; N 3.72 -2.63 4.46; Rh -2.67 4.66 -3.59; Rh -5.38 -0.01 -3.59; N 5.38 -3.10 2.03; Rh -2.70 -1.54 -5.82; Rh 2.69 -1.57 -5.82; Rh 0.02 3.12 -5.82; Ti -2.47 -2.37 5.70; Ti 3.30 -0.95 5.70; Ti -0.82 3.33 5.70; Ti 4.14 -4.30 3.20; N 0.00 0.00 6.85; Ti 6.61 -1.95 0.82; Rh -2.69 3.12 -5.81; Rh -4.04 0.79 -5.81; Ti -0.40 -4.53 5.68; Ti -3.72 2.61 5.68; Ti 4.12 1.92 5.68; Ti 2.48 -3.83 5.70; N -0.81 -2.84 6.87; N 2.87 0.72 6.87; N -2.05 2.13 6.87; N -2.89 -0.69 6.88; N 2.05 -2.16 6.88; N 0.85 2.86 6.88; Ti 5.76 -4.75 0.82; N -5.37 3.10 4.44; Rh -6.72 3.85 -1.29; Rh -6.71 2.32 -3.60; Rh -5.39 4.66 -3.60; Rh -1.34 5.43 -5.80; Rh -5.38 -1.55 -5.80; Rh 1.35 -0.78 -7.98; Rh -1.36 -0.77 -7.98; Rh 0.01 1.57 -7.98; N 6.61 -1.91 4.46; Ti -1.24 -1.15 8.06; Ti 1.62 -0.49 8.06; Ti -0.38 1.65 8.06; Ti 6.19 -0.23 5.69; Ti 5.38 -3.10 5.72; Rh -5.37 3.11 -5.80; Ti 7.03 -3.57 3.20; Rh -0.02 -3.11 -7.99; Rh -2.69 1.58 -7.99; Rh 2.71 1.55 -7.99; N 4.92 -1.44 6.93; N 1.26 -5.03 6.90; N -4.99 1.43 6.90; N 3.73 3.61 6.90; N 5.79 -4.77 4.46; Ti 0.80 -3.37 8.08; Ti -3.32 0.99 8.08; Ti 2.52 2.38 8.08; Rh -6.71 0.78 -5.80; Rh -4.03 5.42 -5.81; Rh -4.03 -0.77 -7.99; Rh 2.69 -3.10 -7.99; Rh 1.35 3.88 -7.99; Rh -2.70 -3.11 -7.99; Rh 4.05 -0.78 -7.99; Rh -1.34 3.90 -7.99; N 4.16 -4.32 6.93; Ti 4.50 0.24 8.07; Ti 3.65 -2.68 8.07; Rh -5.36 1.56 -8.01; Rh -4.04 3.89 -8.01; Rh -8.07 4.68 -3.59; Rh 5.38 -3.10 -7.99; Rh 0.00 0.00 -10.12; Ti -5.37 3.10 8.05; Rh 0.00 0.00 10.17; Ti 2.91 -5.53 8.07; Rh -8.04 3.12 -5.81; Rh -6.72 5.43 -5.80; N 7.04 -3.54 6.93; Rh 1.31 -2.35 -10.16; Rh -2.69 0.05 -10.16; Rh -1.38 -2.33 -10.16; Rh 2.72 -0.03 -10.16; Rh 1.39 2.31 -10.16; Rh -1.33 2.37 -10.16; Rh 1.39 -2.26 10.20; Rh -2.65 -0.07 10.20; Rh 1.26 2.34 10.20; Rh -1.32 -2.40 10.19; Rh 2.74 0.06 10.19; Rh -1.42 2.35 10.19; Ti 6.60 -1.81 8.07; Ti 7.45 -5.24 5.70; Ti 5.88 -4.81 8.07; Rh -6.72 3.87 -8.01; Rh -0.03 -4.67 10.16; Rh -4.03 2.37 10.16; Rh 4.06 2.31 10.16; Rh -4.04 -2.31 -10.19; Rh 4.02 -2.34 -10.19; Rh -4.03 2.36 -10.19; Rh 0.02 4.66 -10.19; Rh 4.10 -2.26 10.32; Rh 2.63 -4.56 10.21; Rh -5.36 0.02 -10.19; Rh -2.70 4.66 -10.19; Rh 5.48 0.00 10.21; Rh -9.40 5.44 -5.80; Rh -6.69 2.31 -10.19; Rh -5.40 4.65 -10.19; Rh 5.29 -4.63 10.32; Ti 8.71 -4.02 8.07; Rh 6.74 -2.41 10.32; Rh -8.06 4.64 -10.19; Rh 8.01 -4.74 10.21"}, "run_times": ["relaxations with the learned potential PET-MAD, which propose the guest's sites, 3 runs (108 to 187 atoms): 64 to 471 s each on 16 vCPUs (AMD EPYC).", "r²SCAN relaxation, 4 runs (108 to 109 atoms): 141 to 276 s each on 8 vCPUs (AMD EPYC).", "r²SCAN single point, with a search for lower electronic states, in the DFT code, 3 runs (108 to 188 atoms): 40 to 93 s each on one H100.", "r²SCAN single point, with a search for lower electronic states, in the DFT code, 10 runs (108 to 188 atoms): 40 to 175 s each on one H200.", "PBEsol stresses of the perfect crystal, for its lattice, in the DFT code (1 atoms): 6 s on 16 vCPUs (AMD EPYC).", "PBEsol single point, with a search for lower electronic states, in the DFT code, 6 runs (108 to 188 atoms): 24 to 140 s each on one H200.", "RPBE stresses of the perfect crystal, for its lattice, in the DFT code (1 atoms): 5 s on 16 vCPUs (AMD EPYC).", "RPBE single point, with a search for lower electronic states, in the DFT code, 4 runs (109 to 188 atoms): 27 to 84 s each on one H200.", "RPBE single point, with a search for lower electronic states, in the DFT code, 3 runs (108 to 188 atoms): 22 to 165 s each on one H100.", "r²SCAN relaxation, 11 runs (187 to 188 atoms): 13 to 62 s each on one H200.", "r²SCAN relaxation, 4 runs (187 to 188 atoms): 16 to 69 s each on one H100.", "PBEsol single point, with a search for lower electronic states, in the DFT code (187 atoms): 78 s on one H100."]}